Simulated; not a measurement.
{"formula": "BaNi2Ge", "space_group": "R-3m", "property": "orbital make-up of the electronic states", "method": {"name": "r²SCAN, with Löwdin's projections of the states", "program": "our DFT code", "known_error": "In our tests on 61 crystals, our DFT code and VASP agreed within 0.05 eV on a centre and 1 point on a share nine times in ten, but another choice of orbitals often changes a share by 10 to 60% of itself, and typically moves a centre by 0.1 eV, or by 0.3 for an early metal's d and 0.7 for a metal's p."}, "notes": ["Our DFT code projects the states on free atoms' orbitals, made orthogonal by Löwdin's method, and our own script averages over energy, so counts and shares are approximate.", "A shell's centre is the mean energy of the middle 80% of its filled states, over all its element's atoms, and its marks are the means around their 10% and 90% points. Its count includes its share of the bonds, so a formally empty shell has one too.", "Energies are from the Fermi level, and states are counted down to −12 eV, or −17 for Ba 5p, Ge 4s and Ge 4p. A shell may have gaps between its marks, so its centre is a mean and needn't be a level. Weight in a distant band can pull a mark far out, and the centre too.", "Densities of states are of both spins, and are converged to about 5%, except beside narrow peaks and in dips. Those at the Fermi level are averaged over about 0.1 eV, so beside a steep edge they take in its tail.", "The rest of the states lies in shells that aren't named, such as most elements' outer s, or in no orbital, as between the atoms. Most metals' empty p shells aren't projected on, so their neighbours' counts and shares take in part of that weight.", "The empty d shell of Ba is projected on for the shares, and not for the counts.", "The d shell of Ba is wide enough to take in part of the neighbours' states, so its weight at the Fermi level can be too high.", "These states are calculated without spin–orbit coupling, which would split Ba 5p."], "structure": {"cell": {"a": 4.128, "c": 16.642}, "sites": [["Ba", "3a", 0, 0, 0], ["Ni", "6c", 0, 0, 0.1865], ["Ge", "3b", 0, 0, 0.5]], "relaxed_in": "r²SCAN", "starting_structure": "a calculated one from the Alexandria database"}, "values": {"filled_shells": {"Ba 5p": {"electrons_per_atom": 6.0, "centre_eV": -13.95, "lower_mark_eV": -14.3, "upper_mark_eV": -13.5}, "Ni 3d": {"electrons_per_atom": 9.0, "centre_eV": -1.83, "lower_mark_eV": -3.3, "upper_mark_eV": -0.8}, "Ge 4s": {"electrons_per_atom": 1.5, "centre_eV": -9.3, "lower_mark_eV": -10.1, "upper_mark_eV": -5.9}, "Ge 4p": {"electrons_per_atom": 3.6, "centre_eV": -3.3, "lower_mark_eV": -5.3, "upper_mark_eV": -0.7}}, "states_at_the_fermi_level_per_eV_per_atom": 0.71, "mean_states_per_eV_per_atom_in_ranges_from_the_fermi_level": {"−1.5 to 0 eV": 1.32, "−0.3 to 0 eV": 0.68, "0 to 0.3 eV": 0.7, "0 to 1.5 eV": 0.59}, "shares_at_the_fermi_level_percent": {"Ni 3d": 52, "Ba 5d": 18, "Ge 4p": 17, "Ge 4s": 1, "the rest": 12}, "states_at_the_fermi_level_per_eV_per_atom_of_its_element": {"Ba 5d": 0.52, "Ni 3d": 0.74, "Ge 4s": 0.024, "Ge 4p": 0.49}}, "ground_state": {"method": "r²SCAN", "program": "our DFT code", "energy_above_hull_meV_per_atom": 36, "magnetic_order": "none"}, "notes_on_the_results": {"notes": ["Within 1.5 eV of the Fermi level the density of states, per eV and atom and averaged over about 0.1 eV, is highest (2.95) at −1.05 eV. It stays above half of that from −2.53 to −0.83 eV, which reaches beyond those 1.5 eV. Within 1.5 eV of the Fermi level it is lowest (0.34) at +1.40 eV.", "The remaining notes are on the crystal's structure and ground state.", "Another structure of this formula, one from Alexandria in space group Pmmn, lies 17 meV per atom below the crystal."]}, "run_times": {"this_property": ["Our DFT code, r²SCAN single point with density of states, 2 runs (4 atoms, 10×10×10 k-mesh, 19×19×19 k-mesh for the density of states): 11 to 12 s each on 16 vCPUs (AMD EPYC).", "Of these, the runs added for the analysis of the shells (methods run: r²SCAN) used 2.9 vCPU-minutes.", "Of these, the runs added for the analysis of the Fermi level (methods run: r²SCAN) used 3.2 vCPU-minutes.", "A calculation may also rest on runs that weren't added for it."]}}